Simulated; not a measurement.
{"formula": "LiIO3", "space_group": "P6_3", "property": "large polarons", "method": {"name": "r²SCAN, by Fröhlich's model and Feynman's solution of it, from the band masses, the Born charges and the vibrations at Γ", "program": "dft", "known_error": "In our tests on six simple semiconductors and halides, the electrons' coupling lay within 20% of the value that follows from measurements in five (listed by Devreese, arXiv:cond-mat/0004497) and was half of it in CuCl (whose measured phonon we took from memory), and holes, edges of d or f bands and compounds of Pb, Bi or Po weren't tested."}, "notes": ["Spin–orbit coupling is left out. Where an edge is made of the levels of I, other than s levels, it can change that carrier's mass severalfold, and the other values change with the mass.", "Masses are in electron masses, at the polar phonons' energy from each band edge, and α is the Fröhlich coupling. The model leaves out short-range forces, which can trap a carrier whatever its α.", "Here k is in the reciprocal vectors of the cell that is given.", "The remaining notes are on the crystal's structure and ground state.", "The gap in r²SCAN is typically 20 to 30% too narrow, by our tests."], "values": {"electron_frohlich_coupling": 2.35, "electron_polaron_binding_meV": 160, "electron_polaron_mass_m_e": 1.7, "hole_frohlich_coupling": null, "hole_polaron_binding_meV": null, "hole_polaron_mass_m_e": null, "mean_longitudinal_polar_phonon_meV": 66}, "structure": {"cell": {"a": 5.477, "c": 5.142}, "sites": [["Li", "2a", 0, 0, 0], ["I", "2b", "1/3", "2/3", 0.0716], ["O", "6c", 0.0956, 0.7551, 0.2376]], "relaxed_in": "r²SCAN", "starting_structure": "a measured one from the Crystallography Open Database"}, "ground_state": {"method": "r²SCAN", "program": "dft", "energy_above_hull_meV_per_atom": 0, "magnetic_order": "none"}, "notes_on_the_results": {"notes": ["ε∞ is 3.44 and ε₀ is 7.58, and 1/ε∞ − 1/ε₀, as a mean over directions, is 0.159. The longitudinal polar modes that screen most lie between 55 and 104 meV.", "Electrons, at K: the conductivity mass is 1.1, and α uses ⟨√m⟩² = 1.0. Summed over the polar modes, α is 2.35, and with a mean phonon of 66 meV the length √(ħ/2mω) is 7.5 Å. The polaron is bound by 160 meV, and its mass is 1.7.", "Holes, at a point near k = (0.23, 0.06, 0): the conductivity mass is 6.4, and α uses ⟨√m⟩² = 6.8. Summed over the polar modes, α is 6.03, and with a mean phonon of 66 meV the length √(ħ/2mω) is 2.9 Å. The polaron is bound by 445 meV, and its mass is 49. By direction and band, the masses run from about 2.7 to 13 or more, so one mass stands for them only roughly. The polaron's binding and mass are unsure, since so strongly coupled a carrier may well trap itself and hop, which a large polaron's model doesn't describe. Many carriers would lie further from the edge than the band was followed, so the conductivity mass and the polaron's mass are rough. None of these numbers for the holes counts as a value, since in r²SCAN another valley, or a flat stretch of the band, lies within 0.05 eV of their edge, and the model leaves that out.", "Each band within 0.12 eV of an edge is calculated out to 0.4 Å⁻¹ from it, and interpolated smoothly between the calculated directions. The conductivity mass is from the carriers' mean squared speed in those bands, by Boltzmann's weights. Their kT is set to two fifths of the phonons' energy, so that a parabolic band's current would be carried at that energy.", "For the coupling and the range of masses, a band is taken as a parabola in each direction, which understates α and the polaron's mass where it flattens further out. Where it doesn't reach the phonons' energy, the parabola is fitted where it comes nearest to that, and is rough. In the coupling, a split-off band counts by its Boltzmann factor at 300 K, or is left out if it's over 0.04 eV away and flat in some direction. A polaron's mass is the conductivity mass times the factor that Feynman's whole solution gives for the ellipsoid that best fits its band."]}, "run_times": {"this_property": ["r²SCAN DFPT Γ-point phonons, permittivity and Born charges with their ground state (10 atoms, 5×5×5 k-mesh, further k-points of its own for the field's response): 15 s on 16 vCPUs (AMD EPYC).", "r²SCAN single point with band energies, 3 runs (10 atoms, 5×5×5 k-mesh): from 6 s (bands at 1 k-point) to 11 s (bands at 71 k-points) on 4 vCPUs (AMD EPYC), summing to 23 s.", "r²SCAN single point with band energies (10 atoms, 5×5×5 k-mesh, bands at 197 k-points): 11 s on 16 vCPUs (AMD EPYC).", "Together these used 8.5 vCPU-minutes."]}}